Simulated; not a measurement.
{"title": "Diffusion of La through TiSi₂, by Si vacancies", "series": ["Guests in TiSi₂, on the Si site", "La in silicides, on a non-metal's site"], "method": "Plane-wave PAW DFT in our DFT code, in a neutral periodic cell of the ideal crystal, of fixed size, at 0 K, with no zero-point energy or spin–orbit coupling. The learned potential PET-OMat-S 1.0 proposed starting structures, and gives none of the values. r²SCAN relaxed them with quicker settings: a 2×2×2 k-mesh, a smearing of 0.2 eV, coarser grids, larger cores for a host's late metals, and plane waves that fade out around 390 eV. r²SCAN's energies are single points at those structures, on a 6×6×5 mesh (interpolated from a coarser one) with that cutoff at 390 eV and a search for lower electronic and magnetic states, and are extrapolated from a smearing of 0.1 eV to none. PBEsol, RPBE and optB86b-vdW gave single points on the coarse mesh, with spin only where r²SCAN has moments and with those structures stretched to each one's own lattice, and take r²SCAN's correction for the mesh.", "search": "The potential found 19 forms and tried 87 paths between them. r²SCAN then made 16 relaxations, screened the saddles that could matter by single points, and made 15 climbing-image elastic bands, from bent starts. No saddle's vibrations were calculated. The search allows one vacancy, within 5.5 Å of the guest, and at most one host atom on a wrong site, so it leaves out clusters of vacancies. This is diffusion through the perfect lattice, while in a real film grain boundaries are often much faster.", "definitions": "The migration barrier is the highest saddle of the lowest path found on which the guest can travel without end, over the defect's lowest form. The pair has to travel as a whole, so the vacancy must also get round the guest, or leave it and come back. A binding energy is positive where the two attract. The activation energies are the highest saddle over the lone guest on its site, with and without the cost of making the vacancy, and hold at low temperature while few guests are paired. But where a vacancy costs less than the binding energy, most guests on these sites are paired in equilibrium, so the one with equilibrium vacancies counts from the pair, and equals the migration barrier. Clusters aren't allowed for. A guest that prefers another sort of site has to pay that difference too. A removed host atom goes to a reservoir at either of two limits. Each is where the host meets that pure element (hexagonal close-packed Ti; diamond-cubic Si) or, if that comes first, where the other element's vacancies cost nothing. Each method has its own limits, which are named as in r²SCAN. These are outer bounds, which ignore antisites, the host's other compounds and any that the guest would form. A relaxation volume is by how much the defect would swell the crystal at a fixed shape (which the bulk modulus also assumes), and directions are on the conventional cell's three axes.", "known_errors": "Against measurements, the main method's activation energies with equilibrium vacancies, taken at a pure element's chemical potential or midway between the two and not at these records' narrower limits, were 51% off on average (2.25 eV, and at worst 101% too high, for Mo in MoSi₂) for 10 cases in TiC, ZrC, NbC, NiAl, MoSi₂, TiSi₂, CoSi₂ and TiN, and 9 were too high. That misses our mark for the values. The other functionals erred alike. The cell's size and the search's limits explain a part. The rest, which wasn't tested, is probably that real samples are off stoichiometry, and diffuse by clusters of defects or along boundaries. So diffusion in a real film may be many decades faster. The barrier wasn't checked apart from the other terms. In tests, a final mesh 1.6 times as dense moved 9 barriers by 0.01 eV on average (0.4% of their size, and 0.03 eV at most), and 21 vacancies' formation energies by 0.03 eV on average (1.4% of their size, and 0.13 eV at most). Cells of twice the size moved 14 barriers by 0.09 eV on average (3.0% of their size, and 0.39 eV at most), and 12 vacancies' formation energies by 0.07 eV on average (2.3% of their size, and 0.29 eV at most). VASP in our DFT code's place moved 7 barriers by 0.01 eV on average (0.3% of their size, and 0.02 eV at most), and 4 vacancies' formation energies by 0.01 eV on average (0.3% of their size, and 0.02 eV at most). The search can miss a lower path or form. Of 53 routes that a test searched again, twice as hard and with other potentials, 4 ended with a saddle or a resting form over 0.1 eV lower, and 2 with one that much higher, by up to 23% of the barrier. Binding energies are less sure in proportion. The denser mesh moved 7 of them by 0.03 eV on average (9% of their size, and 0.06 eV at most), and the larger cells moved 10 by 0.04 eV (10%, and 0.14 eV at most).", "doubts": ["Some of these results are doubtful; see the notes after them."], "host": {"name": "TiSi₂", "structure": "the C54 phase", "space_group": "Fddd (70)", "r²SCAN lattice constants, Å": [4.779, 8.227, 8.523], "r²SCAN bulk modulus, GPa": 151, "supercell": "96 sites, at least 11.85 Å from their images", "formation energy, eV per atom": {"r²SCAN": -0.53, "PBEsol": -0.67, "RPBE": -0.52, "optB86b-vdW": -0.55}, "r²SCAN mean Bader charges, e": {"Ti": 1.25, "Si": -0.62}, "r²SCAN chemical potentials, in eV from the pure elements'": {"Ti-rich": {"Ti": 0.0, "Si": -0.79}, "Si-rich": {"Ti": -1.59, "Si": 0.0}}}, "values": {"migration barrier, eV": {"r²SCAN": 2.1, "PBEsol": 2.19, "RPBE": 2.06, "optB86b-vdW": 2.08}, "vacancy's formation energy, eV": {"against pure Si": {"r²SCAN": 2.46, "PBEsol": 2.91, "RPBE": 2.34, "optB86b-vdW": 2.54}, "Ti-rich": {"r²SCAN": 1.67, "PBEsol": 1.91, "RPBE": 1.56, "optB86b-vdW": 1.72}, "Si-rich": {"r²SCAN": 2.46, "PBEsol": 2.91, "RPBE": 2.34, "optB86b-vdW": 2.54}}, "activation energy with equilibrium vacancies, eV": {"Ti-rich": {"r²SCAN": 2.1, "PBEsol": 2.19, "RPBE": 2.06, "optB86b-vdW": 2.08}, "Si-rich": {"r²SCAN": 2.67, "PBEsol": 3.17, "RPBE": 2.56, "optB86b-vdW": 2.76}}, "binding energy of the lowest pair, eV": {"r²SCAN": 1.89, "PBEsol": 1.93, "RPBE": 1.84, "optB86b-vdW": 1.86}, "activation energy at a fixed concentration of vacancies, eV": {"r²SCAN": 0.21, "PBEsol": 0.26, "RPBE": 0.23, "optB86b-vdW": 0.22}, "r²SCAN binding energy of a pair 5.48 Å apart, partly with the quicker settings, eV": 0.24, "the path's highest hop that moves the guest": {"in which": "the guest moves 2.32 Å", "its top over the lowest pair, eV": {"r²SCAN": 1.49, "PBEsol": 1.43, "RPBE": 1.46, "optB86b-vdW": 1.39}}, "directions": "That barrier is for travel in all three dimensions.", "agreement": "r²SCAN, PBEsol, RPBE and optB86b-vdW put the migration barrier from 2.06 to 2.19 eV, a spread of 6% of r²SCAN's value."}, "rates": {"about": "Each is log₁₀ of a rate in s⁻¹, as ν exp(−E/kT) with that functional's energy. ν is 2.9 THz, the frequency in a sine-shaped well of the limiting hop's r²SCAN height, length and mass. That leaves out the entropy and the number of equivalent hops, which can add two or more decades, and an error of 0.1 eV is 0.75 decades at 400 °C.", "one pair's passages over the highest saddle": {"100 °C": {"r²SCAN": -15.9, "PBEsol": -17.1, "RPBE": -15.4, "optB86b-vdW": -15.6}, "400 °C": {"r²SCAN": -3.2, "PBEsol": -3.9, "RPBE": -3.0, "optB86b-vdW": -3.1}, "800 °C": {"r²SCAN": 2.6, "PBEsol": 2.2, "RPBE": 2.8, "optB86b-vdW": 2.7}}}, "the lowest form, in r²SCAN": {"form": "The guest lies off the sites, 0.77 Å from the nearest. Empty sites: Si (0.8 Å from the guest), Si (1.7 Å from the guest).", "guest's nearest atoms' distances, Å": {"Ti": [2.56, 2.57, 3.09, 3.09, 3.2], "Si": [2.82, 2.85, 2.92, 2.98, 3.19, 3.22]}, "guest's Bader charge, e": 0.73, "guest's Bader volume, Å³": 20.5, "guest's moment, μB": 0.0, "relaxation volume, Å³": 13.2, "atoms around the guest (x y z from it, Å)": "Ti -1.69 -1.03 -1.62; Ti 2.17 1.16 0.71; Si -0.38 2.71 0.66; Si 2.12 -1.77 0.70; Si -1.60 1.89 -1.54; Si 0.83 -2.41 -1.55; Ti 0.86 -0.98 2.80; Ti -2.80 1.16 0.63; Si -1.55 0.36 2.77; Ti -0.34 -3.12 0.62; Si -2.70 -1.64 0.63; Si 0.79 1.76 2.75"}, "the highest saddle, in r²SCAN": {"on a hop in which": "an atom of Si moves 2.58 Å", "that atom's nearest atoms' distances, Å": {"Ti": [2.45, 2.46, 3.08, 3.09, 3.18], "Si": [2.5, 2.53, 2.56, 2.6]}, "guest's nearest atoms' distances, Å": {"Ti": [2.63, 2.66, 2.77, 2.8, 3.02], "Si": [2.83, 2.86, 2.88, 2.96, 2.97, 3.12, 3.2, 3.23, 3.31]}, "guest's Bader charge, e": 0.57, "guest's Bader volume, Å³": 19.2, "guest's moment, μB": 0.0, "relaxation volume, Å³": 17.3, "atoms around the guest (x y z from it, Å)": "Ti 1.29 -0.87 2.12; Ti -2.33 1.28 -0.12; Ti -1.22 -0.87 -2.34; Ti 2.49 1.29 -0.13; Si 0.03 2.83 -0.12; Si -1.53 0.69 2.32; Si 1.40 0.57 -2.45; Si -2.49 -1.60 -0.17; Si 2.46 -1.65 -0.07; Ti 0.03 -3.02 -0.11; Si 1.26 1.99 2.04; Si -1.15 -2.20 2.02; Si -1.17 1.96 -2.28; Si 1.18 -2.15 -2.23"}, "path": {"about": "Energies here are r²SCAN's with the quicker settings, over form A, which is the lowest with the final ones. These hops can be repeated without end, and each round advances the guest by 2.38 Å along [1 -1 0] on average.", "forms": {"A": {"energy, eV": 0.0, "form": "The guest lies off the sites, 0.77 Å from the nearest. Empty sites: Si (0.8 Å from the guest), Si (1.7 Å from the guest)."}, "B": {"energy, eV": 1.65, "form": "The guest is on a site of Si, 0.25 Å from its centre. Empty site: Si (5.3 Å from the guest)."}, "C": {"energy, eV": 1.66, "form": "The guest is on a site of Si, 0.12 Å from its centre. Empty site: Si (4.8 Å from the guest)."}, "D": {"energy, eV": 1.09, "form": "The guest is on a site of Si, 0.27 Å from its centre. Empty site: Si (2.6 Å from the guest)."}}, "hops": [{"from": "A", "to": "B", "in which": "an atom of Si moves 2.4 Å and an atom of Si moves 2.17 Å", "top, eV": 1.66}, {"from": "B", "to": "C", "in which": "an atom of Si moves 2.58 Å", "top, eV": 1.97}, {"from": "C", "to": "D", "in which": "an atom of Si moves 2.55 Å", "top, eV": 1.72}, {"from": "D", "to": "D", "in which": "the guest moves 2.32 Å", "top, eV": 1.49}, {"from": "D", "to": "C", "in which": "an atom of Si moves 2.55 Å", "top, eV": 1.72}, {"from": "C", "to": "B", "in which": "an atom of Si moves 2.58 Å", "top, eV": 1.97}, {"from": "B", "to": "A", "in which": "an atom of Si moves 2.4 Å and an atom of Si moves 2.17 Å", "top, eV": 1.66}, {"from": "A", "to": "A", "in which": "the guest moves 0.98 Å", "top, eV": 0.07}]}, "notes_on_the_results": {"doubts": ["In r²SCAN the guest and a vacancy on the Si sites still attract by 0.24 eV when 5.48 Å apart. If that comes from the cell's size, that site's solution, binding and activation energies are off by up to as much."]}, "run_times": ["r²SCAN relaxation of the perfect supercell, in our DFT code (96 atoms): 31 s on 16 vCPUs (AMD EPYC).", "r²SCAN single points at the full cutoff, on the fine mesh with a search for lower electronic states, and on the coarse mesh, in our DFT code, 10 runs (95 to 96 atoms): 349 to 795 s each on 16 vCPUs (AMD EPYC, Intel Xeon).", "single points in PBEsol, RPBE, optB86b-vdW, in our DFT code, 4 runs (95 to 96 atoms): 45 to 865 s each on 8 vCPUs (AMD EPYC, Intel Xeon).", "relaxations of a reference crystal or molecule in each functional, in our DFT code, 8 runs (2 to 8 atoms): 5 to 85 s each on 8 vCPUs (AMD EPYC).", "a search for forms and paths with the learned potential PET-OMat-S 1.0, which only proposes structures (95 atoms): 412 s on 8 vCPUs (Intel Xeon).", "a stretch of the search for the lowest path, which is many r²SCAN relaxations and elastic bands, in our DFT code, 2 runs (95 atoms): 734 to 2,774 s each on 16 vCPUs (Intel Xeon).", "a search for single sites' forms with the learned potential PET-OMat-S 1.0, which only proposes structures, 2 runs (95 to 96 atoms): 35 to 204 s each on 4 vCPUs (AMD EPYC, Intel Xeon).", "r²SCAN relaxations of one site, in our DFT code, 2 runs (95 to 96 atoms): 71 to 213 s each on 8 vCPUs (AMD EPYC)."]}